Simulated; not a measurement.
{"film": "amorphous In–Ga oxide (In:Ga = 1:2)", "defect": "one added H", "method": "Plane-wave PAW DFT in VASP 6.6.1, with the potentials In_d, Ga_d_GW, Zn, O and H, at 450 eV, in a periodic amorphous cell of about 72 metal atoms, made self-consistent at the one k-point (¼, ¼, ¼). Each run begins with a rough one in PBEsol, which in a charged cell gives a BRMIX warning, as it starts from neutral atoms. Every run is a single point at a structure that r²SCAN relaxed in our DFT code, in a cell that a learned potential had quenched. A defect's structure is a minimum from a search about one site. It needn't be the lowest there, nor its charge the stable one. The cell has one defect for about 100 O, and a uniform background cancels any charge. Its O are matched to the perfect film's by the least movement, which also names any vacant site, and a distance from the defect is from the nearest of that site and its H. r²SCAN and LAK are meta-GGAs, and HSE06 is a screened hybrid. A shift is a core electron's binding energy, as XPS sees it, less its element's mean in the perfect cell. An initial-state shift has no hole, and is that of the depth of r²SCAN's 1s level, for the metals too. A shift with the hole comes from the cost in total energy of taking an electron from one atom's O 1s, In 3d, Ga 2p or Zn 2p shell and out of the cell, while the valence electrons relax, without spin, and the atoms and the other core electrons are held. That cost less the 1s level's depth is set against its mean over eight O, or two atoms of that metal, drawn at random from the perfect cell, and the difference is added to the initial-state shift. A defect's cell is aligned with the perfect one on the levels of the half of the atoms that lie furthest from the defect. The atoms described are any hydroxyl's O, the nearest metal to any H on metal and, where electrons are trapped, the nearby metal or pair of metals whose spheres gain most s electrons in r²SCAN. Beside an H, those must also match the metals that hold the electrons in our DFT code. If that leaves no O or no metal, the most changed one is added, which is that within 4 Å whose 1s level the defect moves most, up or down. In, Ga and Zn count as bonded to O within 2.65, 2.35 and 2.5 Å, and to H within 2.45, 2.2 and 2.25, and H to O within 1.3.", "film's_making": "The film is modelled by 8 cubic, periodic and stoichiometric cells of 180 atoms, with no surface and no hydrogen of their own. A learned potential cooled each from a melt, at 10 K/ps from 1,900 to 700 K, at no pressure. r²SCAN relaxed the cells to zero pressure, though a cube keeps a shear stress of about 1 GPa, and aged them: it put a vacancy (neutral, and +2) or a proton at each O, or a hydride beside each metal atom, relaxed, undid that and relaxed again, and kept any form that was over 0.04 eV lower with no O–O or metal–metal bond. A wider search can still find lower ones. A sputtered or ALD film isn't made so, and its structure may differ.", "known_errors": "An initial-state shift can have the wrong sign beside a defect: in our first 450 or so defects, r²SCAN's hole added 0.4 to 1.0 eV at a hydroxyl, and took 0.3 to 1.0 eV from a metal with trapped electrons, 0.2 ± 0.1 from a hydride's metal and 0.1 ± 0.2 from an O beside a vacancy. Beside a charged defect that was alone, with no free carriers, the shifts would be roughly 0.2 eV higher for each positive charge and lower for each negative one, which can be 100% of them, and that isn't added. The few drawn atoms leave the zero of the shifts with a hole unsure by about 0.04 eV, or 8% of a shift of 0.5 eV. In five defects' cells, a cutoff of 600 eV or four k-points moved r²SCAN's shifts by at most 0.01 eV, or 2% of their mean size. Between gases, such shifts were within about 5% of those of PySCF with all electrons, though each metal had only two or three gases. No larger cell was tried, and no second code has repeated a film.", "lab_check": "Against hydroxyls' measured O 1s shifts in eight crystalline hydroxides and oxyhydroxides, r²SCAN's were 14% (0.16 eV) off on average, mostly too small, which passes our bar of 25%. LAK's and HSE06's were 12% off. In amorphous InGaZnO₄, ZnGa₂O₄ and ZnAl₂O₄, seven separations of O 1s from a metal's line, less the same in that metal's own oxide, were 92% (0.23 eV) off in r²SCAN, which misses that bar, though the sources themselves scatter by 0.1 to 0.3 eV. The shifts of metal–metal bonds in GaSe and InSe had the right sign and were 33% too small, but are too few for a test. No shift at a vacancy or a hydride was checked.", "series": "XPS shifts: added H atoms in amorphous In–Ga oxide (In:Ga = 1:2)", "cell": {"name": "cell 5, site 80", "atoms_with_no_defect": "In24 Ga48 O108", "side_Å": 13.04, "film's_density_g/cm³": 5.82}, "charge": "−1", "hydrogen_is": "a hydroxyl", "atoms_within_4_Å_of_the_defect_or_described_below,_by_their_numbers_in_this_cell,_xyz_in_Å": "H 180: 0.00 0.00 0.00; O 137: -0.94 0.33 -0.10; O 80: 1.41 -0.66 -0.09; In 9: 0.23 -2.35 -0.73; In 17: -0.49 1.88 1.55; In 16: -1.21 0.33 -2.22; O 91: -1.53 -2.32 0.47; Ga 37: -2.53 -0.82 1.19; O 82: 0.77 0.82 -2.77; Ga 41: 2.67 -0.75 1.28; In 20: 2.53 0.15 -1.72; O 160: -0.88 -1.80 -2.55; O 153: 2.12 0.29 2.66; O 136: -1.34 -1.36 2.83; O 94: -2.64 0.95 2.00; O 177: -1.38 3.28 0.30; O 84: 1.49 3.08 1.23; O 168: 1.72 -2.41 -2.20; In 5: 0.14 0.02 3.71; O 176: -3.76 -0.07 -0.09; O 123: 0.92 -3.71 0.67; O 77: -2.18 2.14 -2.50; O 157: 3.28 2.00 -0.92", "about_this_form": ["Its H is bonded as at charge +1, and metals nearby trap the two further electrons. Except in Ga-rich films with no In, such forms nearly always lie over their site's form at +1 in HSE06, even with the Fermi level at the conduction edge.", "The film doesn't go back once this defect is undone, so its changes include a lasting rearrangement."], "atoms": [{"line": "O 1s of atom 137", "is": "a hydroxyl's O", "neighbours_(and_how_many_O_each_metal_has)": "In at 2.14 Å (5 O), In at 2.30 Å (5 O), Ga at 2.34 Å (6 O); H at 0.998 Å", "from_the_defect_Å": 1.0, "in_the_perfect_film": "In at 2.12 Å (5 O), In at 2.12 Å (6 O), Ga at 2.13 Å (5 O), In at 2.20 Å (6 O)", "moved_from_there_Å": 0.49, "initial-state_shift_in_r²SCAN_eV": 0.47, "of_which_the_change_from_the_perfect_film_eV": 0.75, "shift_with_the_hole_eV": {"r²SCAN": 0.76, "LAK": 0.86, "HSE06": 0.74}}, {"line": "In 3d of atom 17", "is": "a metal with a share of the trapped electrons", "neighbours": "O at 2.08, 2.30, 2.33, 2.39 and 2.41 Å; nearest metal In at 2.92 Å", "from_the_defect_Å": 2.48, "in_the_perfect_film": "O at 2.11, 2.12, 2.20, 2.23, 2.32 and 2.47 Å; nearest metal Ga at 3.23 Å", "moved_from_there_Å": 0.84, "s_electrons_gained_in_r²SCAN": 0.2, "initial-state_shift_in_r²SCAN_eV": 0.12, "of_which_the_change_from_the_perfect_film_eV": -0.15, "shift_with_the_hole_eV": {"r²SCAN": -0.57, "LAK": -0.56, "HSE06": -0.64}}, {"line": "In 3d of atom 5", "is": "a metal with a share of the trapped electrons", "neighbours": "O at 2.12, 2.18, 2.20 and 2.26 Å; nearest metal In at 2.92 Å", "from_the_defect_Å": 3.71, "in_the_perfect_film": "O at 2.06, 2.06, 2.11, 2.14 and 2.34 Å; nearest metal In at 3.34 Å", "moved_from_there_Å": 0.47, "s_electrons_gained_in_r²SCAN": 0.07, "initial-state_shift_in_r²SCAN_eV": 0.28, "of_which_the_change_from_the_perfect_film_eV": 0.41, "shift_with_the_hole_eV": {"r²SCAN": -0.29, "LAK": -0.32, "HSE06": -0.33}}], "other_atoms_within_4_Å": {"columns": "the atom (and its neighbours), its distance from the defect in Å, its initial-state shift in r²SCAN, and the change in that from the perfect film, in eV", "rows": ["O 80 (In2Ga, was In3Ga) 1.56 0.47 0.42", "In 9 (6 O) 2.47 -0.01 -0.01", "In 16 (5 O) 2.54 0.29 0.23", "O 91 (InGa3) 2.82 0.15 0.04", "Ga 37 (6 O, was 5 O) 2.91 -0.08 0.13", "O 82 (In3) 2.98 0.05 0.09", "Ga 41 (4 O, was 5 O) 3.05 0.26 -0.05", "In 20 (5 O) 3.07 0.37 0.30", "O 160 (In2Ga2) 3.25 0.72 0.25", "O 153 (InGa2, was In2Ga2) 3.41 0.27 -0.11", "O 136 (In2Ga2, was In2Ga) 3.41 -0.12 0.61", "O 94 (In3Ga) 3.45 -0.32 0.00", "O 177 (InGa2) 3.57 -0.38 0.00", "O 84 (InGa2) 3.63 0.32 0.33", "O 168 (InGa2) 3.69 0.15 0.06", "O 176 (In2Ga) 3.77 -0.44 -0.11", "O 123 (InGa2) 3.88 -0.19 -0.02", "O 77 (InGa2) 3.95 0.09 0.16", "O 157 (In2Ga) 3.95 0.00 0.13"]}, "initial-state_shifts_in_r²SCAN_of_the_cell's_107_O_other_than_a_hydroxyl's": {"mean_change_from_the_perfect_film_of_the_14_within_4_Å_eV": 0.13, "greatest_eV": {"here": 0.83, "at_the_same_sites_in_the_perfect_film": 0.82}, "number_over_+0.8_eV": {"here": 1, "at_the_same_sites_in_the_perfect_film": 2}}, "rough_addition_to_the_shifts_beside_the_defect_if_it_were_alone,_with_no_background_or_free_carriers,_as_a_point_charge_in_the_film's_calculated_static_permittivity_eV": -0.2, "mean_seconds_for_one_hole_on_16_vCPUs,_with_the_last_two_starting_from_r²SCAN's_orbitals": {"the start in PBEsol": 339, "r²SCAN": 376, "LAK": 474, "HSE06": 2455}, "run_times": ["r²SCAN ground state, with core levels and field gradients, in VASP, 2 runs (180 to 181 atoms): 662 to 1,304 s each on 16 vCPUs (AMD EPYC, Intel Xeon).", "single points with a core hole in r²SCAN, then LAK, then HSE06, in VASP, 3 runs (181 atoms): 3,348 to 3,908 s each on 16 vCPUs (AMD EPYC, Intel Xeon).", "LAK ground state, with core levels and field gradients, in VASP (181 atoms): 907 s on 16 vCPUs (AMD EPYC).", "HSE06 ground state, with core levels and field gradients, in VASP (181 atoms): 3,976 s on 16 vCPUs (AMD EPYC)."]}